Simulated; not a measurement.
{"formula": "K2Al2Sb2O7", "space_group": "P-3m1", "property": "orbital make-up of the electronic states", "method": {"name": "r²SCAN, with Löwdin's projections of the states", "program": "our DFT code", "known_error": "In our tests on 61 crystals, our DFT code and VASP agreed within 0.05 eV on a centre and 1 point on a share nine times in ten, but another choice of orbitals often changes a share by 10 to 60% of itself, and typically moves a centre by 0.1 eV, or by 0.3 for an early metal's d and 0.7 for a metal's p."}, "notes": ["Our DFT code projects the states on free atoms' orbitals, made orthogonal by Löwdin's method, and our own script averages over energy, so counts and shares are approximate.", "A shell's centre is the mean energy of the middle 80% of its filled states, over all its element's atoms, and its marks are the means around their 10% and 90% points. Its count includes its share of the bonds, so a formally empty shell has one too.", "What a shell has below the lowest energy that is counted, as in the 2s bands of N, O and F, is left out, so its count can be short.", "Energies are from the valence-band top, and states are counted down to −12 eV, or −17 for K 3p and Sb 5s. A shell may have gaps between its marks, so its centre is a mean and needn't be a level. Weight in a distant band can pull a mark far out, and the centre too.", "The shares of the highest filled and the lowest empty state are means over any states that are degenerate with them. Those within 0.3 eV can differ, since a flatter band nearby can outweigh that state.", "The rest of the states lies in shells that aren't named, such as most elements' outer s, or in no orbital, as between the atoms. Most metals' empty p shells aren't projected on, so their neighbours' counts and shares take in part of that weight.", "These states are calculated without spin–orbit coupling, which would split Sb 5p.", "The remaining notes are on the crystal's structure and ground state.", "The gap in r²SCAN is typically 20 to 30% too narrow, by our tests."], "values": {"filled_shells": {"K 3p": {"electrons_per_atom": 6.0, "centre_eV": -11.67, "lower_mark_eV": -11.8, "upper_mark_eV": -11.5}, "Al 3p": {"electrons_per_atom": 0.7, "centre_eV": -3.05, "lower_mark_eV": -5.1, "upper_mark_eV": -1.4}, "Sb 5s": {"electrons_per_atom": 1.4, "centre_eV": -5.68, "lower_mark_eV": -7.8, "upper_mark_eV": -0.2}, "Sb 5p": {"electrons_per_atom": 1.7, "centre_eV": -2.82, "lower_mark_eV": -4.3, "upper_mark_eV": -0.2}, "O 2p": {"electrons_per_atom": 5.2, "centre_eV": -2.11, "lower_mark_eV": -4.8, "upper_mark_eV": -0.5}}, "shares_within_0.3_eV_of_the_valence_band_top_percent": {"O 2p": 56, "Sb 5p": 21, "Sb 5s": 18, "Al 3p": 1, "the rest": 4}, "shares_within_0.3_eV_of_the_conduction_band_bottom_percent": {"Sb 5p": 61, "O 2p": 20, "Al 3p": 1, "the rest": 18}, "shares_of_the_highest_filled_state_percent": {"O 2p": 53, "Sb 5s": 24, "Sb 5p": 18, "Al 3p": 2, "the rest": 3}, "shares_of_the_lowest_empty_state_percent": {"Sb 5p": 62, "O 2p": 18, "the rest": 19}}, "structure": {"cell": {"a": 5.654, "c": 8.046}, "sites": [["K", "2d", "1/3", "2/3", 0.4086], ["Al", "2c", 0, 0, 0.213], ["Sb", "2d", "1/3", "2/3", 0.8443], ["O", "1a", 0, 0, 0], ["O", "6i", 0.1686, 0.8314, 0.7086]], "relaxed_in": "r²SCAN", "starting_structure": "a measured one from the Crystallography Open Database"}, "ground_state": {"method": "r²SCAN", "program": "our DFT code", "energy_above_hull_meV_per_atom": 0, "magnetic_order": "none"}, "notes_on_the_results": {"notes": ["The highest energy at which K 3p holds most of the states is −11.45 eV, and the next band begins 3.30 eV above that."]}, "run_times": {"this_property": ["Our DFT code, r²SCAN single point with density of states (13 atoms, 75 k-points, 1,008-point k-mesh for the density of states): 11 s on 16 vCPUs (AMD EPYC)."]}}